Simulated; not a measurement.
{"formula": "LuF3", "space_group": "Pm-3m", "property": "spin–orbit splittings at the band edges", "method": {"name": "r²SCAN with spin–orbit coupling", "program": "dft", "known_error": "In our tests on 11 semiconductors with no atom heavier than tellurium, r²SCAN's split-off energies were typically 5% under the measured ones (in Carrier and Wei, arXiv:cond-mat/0403409), while its gaps are usually too narrow, and its spin splittings have had only one test against measurement (Sakano et al., arXiv:1205.3005)."}, "notes": ["The bands, and so the gap, were made self-consistent with spin–orbit coupling, with no atom moved.", "The crystal has an inversion, which with time reversal keeps every level twofold, so no band's spins are split.", "r²SCAN puts lutetium's filled 4f level too high, so it may form the valence top here or mix into it, where a real crystal's doesn't.", "The remaining notes are on the crystal's structure and ground state.", "r²SCAN puts Lu's filled 4f levels above fluorine's 2p band, so a fluoride's gap can be too narrow in r²SCAN. In our tests two Lu fluorides' gaps lay 1.2 to 1.3 eV under those with Y in place of Lu, against 0.2 to 0.3 in HSE06.", "The gap of a halide in r²SCAN is typically 25 to 35% too narrow, by our tests."], "caution": "The crystal's structure or ground state is in some doubt; see the notes after the results.", "values": {"r²SCAN_gap_without_the_coupling_eV": 6.65, "r²SCAN_gap_with_the_coupling_eV": 6.03, "valence_top_at": "Γ", "conduction_bottom_at": "Γ", "valence_split_off_energy_eV": 0.14, "valence_spin_splitting_meV": 0, "valence_spin_splitting_coefficient_α_eV_Å": 0, "conduction_spin_splitting_meV": 0, "conduction_spin_splitting_coefficient_α_eV_Å": 0}, "structure": {"cell": {"a": 4.265}, "sites": [["Lu", "1a", 0, 0, 0], ["F", "3d", 0.5, 0, 0]], "relaxed_in": "r²SCAN", "starting_structure": "a calculated one from the Alexandria database"}, "ground_state": {"method": "r²SCAN", "program": "dft", "energy_above_hull_meV_per_atom": 79, "magnetic_order": "none"}, "notes_on_the_results": {"notes": ["Without the coupling, the valence edge at Γ is a threefold level. With it, the edge there is twofold, counting spins, and a fourfold level lies 135 meV lower, which is the split-off energy. The coupling has the reverse of its sign in p orbitals, so papers often give this energy a minus sign.", "Without the coupling, the conduction edge isn't a threefold level that lies clear of the other bands, so it gets no split-off energy.", "The remaining notes are on the crystal's structure and ground state.", "The crystal lies 79 meV per atom above another structure of this formula, one built by analogy with a form of ErF₃, in space group Pnma."]}, "run_times": {"this_property": ["r²SCAN+SOC single point with band energies (4 atoms, 108 k-points, with a search for the band edges over many further k-points): 9 s on 4 vCPUs (Intel Xeon)."]}}